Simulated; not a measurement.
{"material": "amorphous Hf₀.₈Zr₀.₂O₂ on GaN", "family": "amorphous insulators on GaN and silicon carbide", "design": {"channel": "GaN", "host": "Hf", "guest": "Zr", "share": 0.2, "nitrogen": 0}, "what": "one cell of amorphous Hf₀.₈Zr₀.₂O₂", "formula": "Hf28Zr7O70", "method": "Quenched from the melt with the learned potential PET-MAD, which also gave the vibrations, and relaxed with its cell in r²SCAN (our DFT code). The gap with vibrations is from one snapshot, so its difference from the gap at rest is noisy. A gap is at Γ. It passes over one filled level for every 20 anions, and up to as many empty ones that are spread over fewer than ten atoms. The optical permittivity is from r²SCAN in VASP.", "check_against_measurements": {"summary": "Barriers for holes were compared with 18 photoemission values from three groups, mostly of simple oxides on GaN. A change of insulator within one group's values was 0.63 eV off, against 1.03 eV for predicting no change, but among the metal oxides alone it was hardly better than predicting no change. Barriers for electrons failed the same check (1.6 eV off, no better than no change), and oxynitrides, the interface's own dipole and the other properties are unchecked.", "properties": {"barrier for holes": {"bar": "missed, with an error in a change of 0.63 eV, where 0.5 was allowed and predicting no change gives 1.03", "least_change_taken_as_resolved": "0.65 eV"}}, "failed": {"barrier for electrons": "an error in a change of 1.63 eV, against a bar of 0.50 and 1.60 for predicting no change"}}, "caveats": ["The hybrid's gaps of these glasses can miss those of real films by about 2 eV either way. Silica's is 9.9 eV against a measured 8.9 (Afanas'ev and Stesmans, 2000), and MgO's barriers on GaN are 2.3 eV for holes and 0.1 for electrons, against a measured 1.2 and 2.8 (Supardan and colleagues, 2019)."], "caution": "Some of these results are doubtful; see the notes after them.", "quench_ps": 13.8, "partly_crystallised": false, "density_g_cm3": 8.31, "optical_permittivity_zz": 4.254, "gap_ev": {"r2scan": 4.56, "hse06": 5.679, "dielectric_dependent_pbe0": 6.301, "dielectric_dependent_pbe0_with_vibrations": 6.006}, "cations": {"Hf": {"anions_around": 6.571, "median_bond_angstrom": 2.112}, "Zr": {"anions_around": 6.429, "median_bond_angstrom": 2.116}}, "largest_force_left_ev_angstrom": 0.045, "structure_from_learned_potential": {"lattice_angstrom": [[11.091, 0.0, 0.0], [0.0, 11.091, 0.0], [0.0, 0.0, 11.091]], "sites_fractional": [["O", 0.6704, 0.9549, 0.8262], ["O", 0.2055, 0.5015, 0.7057], ["O", 0.9272, 0.584, 0.6105], ["O", 0.8441, 0.2555, 0.2284], ["O", 0.2722, 0.2926, 0.7306], ["O", 0.1241, 0.1762, 0.0121], ["Hf", 0.4798, 0.6799, 0.9335], ["Hf", 0.6183, 0.4942, 0.7548], ["Hf", 0.9526, 0.2095, 0.0816], ["Hf", 0.696, 0.1046, 0.7155], ["Hf", 0.7882, 0.495, 0.97], ["Hf", 0.4223, 0.1986, 0.7503], ["Hf", 0.9811, 0.2557, 0.354], ["O", 0.9184, 0.1331, 0.4744], ["O", 0.6778, 0.4184, 0.5953], ["O", 0.3688, 0.6314, 0.5415], ["Hf", 0.8609, 0.9546, 0.4472], ["O", 0.8493, 0.8264, 0.1005], ["O", 0.9424, 0.4007, 0.4558], ["Hf", 0.7037, 0.8589, 0.2135], ["O", 0.5381, 0.9215, 0.2919], ["O", 0.6375, 0.4446, 0.1005], ["Zr", 0.9745, 0.1221, 0.6618], ["Hf", 0.2325, 0.3013, 0.1193], ["O", 0.1998, 0.9121, 0.2027], ["O", 0.3183, 0.6828, 0.2851], ["O", 0.5646, 0.1525, 0.8622], ["O", 0.0675, 0.3623, 0.2046], ["O", 0.3147, 0.4453, 0.2206], ["O", 0.431, 0.73, 0.0994], ["Zr", 0.1945, 0.6558, 0.6074], ["Hf", 0.6893, 0.515, 0.2582], ["O", 0.7943, 0.5739, 0.4038], ["Hf", 0.8667, 0.4065, 0.6374], ["O", 0.4327, 0.5066, 0.0016], ["O", 0.5575, 0.2139, 0.6271], ["O", 0.1821, 0.4601, 0.0163], ["O", 0.5738, 0.1936, 0.107], ["Hf", 0.4637, 0.7428, 0.6553], ["O", 0.0961, 0.725, 0.7463], ["O", 0.1304, 0.6879, 0.0959], ["O", 0.5383, 0.5219, 0.3954], ["O", 0.6212, 0.6432, 0.6338], ["Hf", 0.0068, 0.8236, 0.2125], ["O", 0.4744, 0.3755, 0.8018], ["O", 0.0158, 0.6405, 0.2663], ["O", 0.0339, 0.9379, 0.359], ["Hf", 0.3074, 0.4594, 0.8577], ["O", 0.335, 0.9728, 0.3922], ["O", 0.6406, 0.9112, 0.0471], ["Hf", 0.2956, 0.5989, 0.1085], ["O", 0.8315, 0.0919, 0.0377], ["O", 0.8079, 0.4976, 0.7812], ["Zr", 0.3551, 0.5301, 0.3883], ["O", 0.152, 0.2194, 0.4374], ["O", 0.146, 0.0753, 0.6867], ["O", 0.03, 0.3103, 0.657], ["O", 0.8117, 0.235, 0.6677], ["O", 0.69, 0.0195, 0.5556], ["O", 0.7507, 0.0214, 0.2991], ["Hf", 0.2082, 0.0101, 0.0388], ["O", 0.4646, 0.835, 0.8295], ["O", 0.6776, 0.3673, 0.8906], ["O", 0.0369, 0.1276, 0.2316], ["O", 0.2709, 0.1433, 0.1982], ["O", 0.3884, 0.959, 0.0731], ["Hf", 0.5363, 0.3318, 0.9959], ["Hf", 0.6732, 0.6941, 0.4686], ["Hf", 0.3799, 0.8591, 0.2327], ["Zr", 0.0736, 0.7532, 0.9262], ["O", 0.9563, 0.6043, 0.9596], ["O", 0.3499, 0.2967, 0.9789], ["Hf", 0.0167, 0.5231, 0.1108], ["Zr", 0.5081, 0.0075, 0.4732], ["O", 0.4113, 0.0365, 0.6385], ["Hf", 0.1804, 0.0577, 0.3348], ["O", 0.4458, 0.5924, 0.7703], ["Hf", 0.516, 0.9865, 0.9355], ["O", 0.5473, 0.1653, 0.3872], ["O", 0.8365, 0.5387, 0.1528], ["O", 0.9211, 0.3723, 0.0075], ["Hf", 0.6762, 0.1815, 0.2493], ["O", 0.293, 0.8123, 0.6437], ["O", 0.6692, 0.3464, 0.3362], ["Hf", 0.9357, 0.7677, 0.6627], ["O", 0.9096, 0.8147, 0.8392], ["O", 0.1677, 0.5111, 0.4699], ["O", 0.538, 0.8237, 0.5101], ["O", 0.6389, 0.6973, 0.275], ["O", 0.7951, 0.7973, 0.5442], ["O", 0.0601, 0.7292, 0.5094], ["Zr", 0.5567, 0.3341, 0.482], ["O", 0.2813, 0.646, 0.9208], ["O", 0.6465, 0.6154, 0.9068], ["O", 0.3726, 0.3672, 0.4946], ["Hf", 0.979, 0.5798, 0.4315], ["Hf", 0.1921, 0.3512, 0.5807], ["Hf", 0.2655, 0.9622, 0.7389], ["O", 0.8691, 0.0631, 0.7969], ["O", 0.202, 0.8937, 0.8935], ["O", 0.3495, 0.0673, 0.8672], ["O", 0.9593, 0.9406, 0.6045], ["O", 0.8486, 0.816, 0.324], ["O", 0.0427, 0.9112, 0.0422], ["Zr", 0.8152, 0.9386, 0.9441]]}, "structure_after_r2scan": {"lattice_angstrom": [[11.149, 0.085, -0.114], [0.085, 10.963, -0.128], [-0.114, -0.128, 11.049]], "sites_fractional": [["O", 0.6721, 0.9691, 0.8445], ["O", 0.2151, 0.5096, 0.7004], ["O", 0.9421, 0.5849, 0.6117], ["O", 0.8407, 0.258, 0.2126], ["O", 0.2694, 0.2957, 0.7313], ["O", 0.1269, 0.1775, 0.0088], ["Hf", 0.5013, 0.7055, 0.9433], ["Hf", 0.6152, 0.5013, 0.7559], ["Hf", 0.9552, 0.2146, 0.0728], ["Hf", 0.702, 0.1072, 0.7211], ["Hf", 0.8081, 0.5164, 0.9513], ["Hf", 0.4207, 0.1995, 0.7423], ["Hf", 0.9675, 0.251, 0.3489], ["O", 0.9085, 0.1403, 0.4734], ["O", 0.6681, 0.4093, 0.6038], ["O", 0.376, 0.627, 0.5421], ["Hf", 0.8461, 0.9601, 0.4507], ["O", 0.8463, 0.8387, 0.1138], ["O", 0.9518, 0.4019, 0.4493], ["Hf", 0.6884, 0.8505, 0.2109], ["O", 0.5365, 0.9153, 0.2973], ["O", 0.6042, 0.3664, 0.159], ["Zr", 0.9785, 0.1249, 0.6621], ["Hf", 0.2349, 0.3027, 0.1168], ["O", 0.1944, 0.9093, 0.2062], ["O", 0.3234, 0.681, 0.289], ["O", 0.5701, 0.1716, 0.8534], ["O", 0.0665, 0.3597, 0.2013], ["O", 0.3143, 0.4432, 0.219], ["O", 0.4192, 0.7372, 0.1], ["Zr", 0.2014, 0.6624, 0.5995], ["Hf", 0.6905, 0.4956, 0.2665], ["O", 0.79, 0.5645, 0.4167], ["Hf", 0.8606, 0.4082, 0.6225], ["O", 0.444, 0.5187, 0.0004], ["O", 0.5519, 0.1949, 0.6129], ["O", 0.183, 0.4598, 0.0182], ["O", 0.575, 0.1451, 0.081], ["Hf", 0.4688, 0.7469, 0.656], ["O", 0.1134, 0.7417, 0.7408], ["O", 0.1345, 0.6858, 0.1082], ["O", 0.5335, 0.4963, 0.3847], ["O", 0.6206, 0.6421, 0.627], ["Hf", 0.0115, 0.8228, 0.2024], ["O", 0.4757, 0.3807, 0.7912], ["O", 0.9912, 0.642, 0.2601], ["O", 0.015, 0.9335, 0.3481], ["Hf", 0.3152, 0.4675, 0.8541], ["O", 0.3332, 0.9798, 0.3917], ["O", 0.6133, 0.8611, 0.0365], ["Hf", 0.3027, 0.5977, 0.1085], ["O", 0.8405, 0.0929, 0.0207], ["O", 0.8076, 0.5009, 0.7685], ["Zr", 0.3544, 0.5227, 0.3888], ["O", 0.1415, 0.2126, 0.4424], ["O", 0.1431, 0.0709, 0.7092], ["O", 0.0271, 0.3152, 0.6534], ["O", 0.8144, 0.2402, 0.6827], ["O", 0.6968, 0.0237, 0.5542], ["O", 0.7453, 0.0259, 0.2844], ["Hf", 0.2052, 0.0113, 0.049], ["O", 0.4639, 0.844, 0.8252], ["O", 0.6745, 0.3951, 0.9127], ["O", 0.034, 0.125, 0.2251], ["O", 0.2625, 0.1453, 0.205], ["O", 0.3839, 0.9681, 0.0824], ["Hf", 0.5398, 0.3199, 0.9945], ["Hf", 0.6799, 0.7075, 0.4651], ["Hf", 0.3763, 0.8598, 0.2386], ["Zr", 0.0969, 0.7476, 0.924], ["O", 0.9677, 0.6112, 0.9611], ["O", 0.3574, 0.3015, 0.9813], ["Hf", 0.0203, 0.519, 0.1112], ["Zr", 0.5033, 0.0189, 0.4784], ["O", 0.3955, 0.0417, 0.6324], ["Hf", 0.1723, 0.0577, 0.3376], ["O", 0.454, 0.6066, 0.7825], ["Hf", 0.5206, 0.0095, 0.9572], ["O", 0.5389, 0.167, 0.3699], ["O", 0.816, 0.5262, 0.1402], ["O", 0.9313, 0.3784, 0.9967], ["Hf", 0.6695, 0.1885, 0.2394], ["O", 0.2993, 0.8183, 0.632], ["O", 0.7014, 0.3305, 0.3695], ["Hf", 0.9464, 0.7746, 0.6596], ["O", 0.9198, 0.8081, 0.8377], ["O", 0.1672, 0.5132, 0.4643], ["O", 0.5403, 0.8358, 0.5169], ["O", 0.6332, 0.6784, 0.2692], ["O", 0.7935, 0.8011, 0.5686], ["O", 0.0622, 0.7338, 0.5019], ["Zr", 0.5563, 0.3272, 0.479], ["O", 0.2664, 0.6455, 0.9204], ["O", 0.6626, 0.6329, 0.9092], ["O", 0.3658, 0.3608, 0.4956], ["Hf", 0.9802, 0.5823, 0.4303], ["Hf", 0.1891, 0.3548, 0.5794], ["Hf", 0.2716, 0.9581, 0.7476], ["O", 0.8728, 0.0506, 0.787], ["O", 0.2166, 0.8951, 0.9051], ["O", 0.3651, 0.0726, 0.8654], ["O", 0.9674, 0.946, 0.5917], ["O", 0.7999, 0.8084, 0.3525], ["O", 0.0428, 0.9046, 0.0356], ["Zr", 0.8262, 0.9314, 0.9404]]}, "notes_on_the_results": {"known_limit": "Against 12 measured cases on GaN and SiC, ten of this method's conduction edges were within about 0.8 eV, as often high as low. MgO's was about 3 eV too low, and that of an oxide of Al and Ti 1.5 eV too high. So a change in the barrier for electrons between insulators was no better than predicting none. "}, "run_times": ["r²SCAN and HSE06 on the channel's crystal in our DFT code (4 atoms): 11 s on 16 vCPUs (Intel Xeon).", "melt, quench and vibrations of the glass with PET-MAD, 6 runs (105 atoms): 1,433 to 2,146 s each on 4 vCPUs (AMD EPYC).", "r²SCAN relaxation of the glass in our DFT code, 6 runs (105 atoms): 159 to 619 s each on 16 vCPUs (AMD EPYC, Intel Xeon).", "levels of the glass in our DFT code, once with HSE06 and twice with dielectric-dependent PBE0, 6 runs (105 atoms): 418 to 557 s each on 16 vCPUs (AMD EPYC).", "melt and quench of the insulator on the channel with PET-MAD, 10 runs (282 atoms): 700 to 2,130 s each on 16 vCPUs (AMD EPYC, Intel Xeon).", "r²SCAN relaxation of the stack in our DFT code, 10 runs (372 atoms): 416 to 819 s each on 16 vCPUs (AMD EPYC, Intel Xeon)."]}